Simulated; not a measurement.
{"material": "amorphous SiO₂/largely crystalline HfO₂ with an oxide layer of 75% B and 25% Ce", "family": "dipole layers between amorphous silica and largely crystalline hafnia", "design": {"dopant": "B", "codopant": "Ce", "share": 25}, "added_cations_1e14_per_cm2": {"B": 5.44, "Ce": 1.81}, "method": "Learned potentials made this structure. NEP89 quenched the two films, and PET-MAD relaxed them, and then, with every mass set to 25 u, melted the middle of the stack at 5000 K, held it at 3200 K for 4.5 ps, cooled it to 1400 K in 9 ps and then to 100 K, and relaxed it. r²SCAN at 500 eV (PAW, Γ point, dipole correction) then relaxed it for up to 12 steps, towards 0.12 eV/Å. Atoms tagged 0 stayed where the potentials put them, and those tagged 2 moved as one body. The undoped stacks' and crystalline oxides' values were calculated beforehand in the DFT code, with the same PAW files. A threshold shift is the vacuum step of a blank, which is the same stack with a layer of HfO₂, less this stack's.", "check_against_measurements": "This method missed its check: for six elements, differences between mean shifts were 0.32 V off, where 0.25 was allowed and predicting no change gives 0.44. That supports a large change's direction, and not its size. The other quantities are unchecked. No measured shift was compared for B. No measured shift was compared for Ce.", "limits": "There is no silicon channel, gate metal or fixed charge, and the layer was put at the interface by hand. The potentials have no explicit long-range electrostatics. PET-MAD's energies favour large dipoles more than r²SCAN's do, so it probably exaggerates differences between layers. The slab's free faces can set its gap. The melt's height is fixed by an assumed volume for each oxide, which the added thickness mostly repeats.", "note": "This is one small glass. Its step scatters from glass to glass by 0.6 to 1.2 V, depending on the layer, so only the mean of many is a prediction. A state's shares are as the DFT code divides it among the atoms, and another division would give other shares.", "zero_of_the_shifts": "The blank only adds HfO₂ to HfO₂, which should shift nothing, yet its vacuum step lies 0.26 ± 0.05 V from that of the stack with no layer, for an unknown cause. So the zero of these shifts is unsure by about that much, and those from the blank were mostly more negative than the measured ones.", "threshold_shift_of_all_cells_V": {"mean": -0.508, "standard_error": 0.073, "cells": 122, "mean_from_the_stack_with_no_layer": -0.241}, "r2SCAN": {"vacuum_step_hafnia_less_silica_eV": -1.583, "slab_gap_eV": 0.783, "highest_filled_state_shares": {"O": 0.94, "Si": 0.0, "Hf": 0.04, "B": 0.01, "Ce": 0.0}, "lowest_empty_state_shares": {"O": 0.04, "Si": 0.0, "Hf": 0.0, "B": 0.0, "Ce": 0.96}, "threshold_shift_V": -0.107, "largest_force_left_eV_per_angstrom": 0.075, "dopants": {"B": {"effective_coordination_number": 2.98, "oxygen_bond_angstrom": 1.373, "share_of_its_oxygens_on_Si": 0.12, "share_of_its_oxygens_on_Hf": 0.76}, "Ce": {"effective_coordination_number": 4.93, "oxygen_bond_angstrom": 2.273, "share_of_its_oxygens_on_Si": 0.1, "share_of_its_oxygens_on_Hf": 0.9}}, "Si_O_Si_bridges": 46, "oxygens_on_one_Si": 4, "O_O_bonds": 0}, "structure_from_the_learned_potentials": {"cell_angstrom": [10.5, 10.5, 29.0], "elements": "O O O O O O O O O Si O O Si Si O Si Si Si O O O O O O O Si O O O O O Si O O O O O O O O O O Si Si Si O Si O O O Si O O O Si Si O O Si Si Si O Si O Si Si O O Si O Si Si O Hf O O O O O O O Hf Hf O O O Hf Hf O Hf O O O Hf Hf O Hf O O O Hf O O O O O O Hf O O O O Hf O O Hf O Hf Hf O O O O Hf O Hf O O O O O Hf O Hf Hf O Hf Hf O Hf O Hf O O O B O B O O O B O O Ce B O O O O Ce O B B O", "tags": "100100010010101110101101110110001101111000110010000000101110111110110000222121121221112121122211111112121211212221111122122112111222221221222122111111111111111111111", "positions_angstrom": [[4.458, 2.954, 8.996], [7.977, 2.748, 6.965], [0.426, 9.484, 7.547], [1.801, 10.019, 14.413], [2.584, 2.646, 5.838], [4.185, 0.449, 6.299], [9.515, 9.741, 5.361], [1.499, 5.648, 9.906], [2.039, 4.202, 7.864], [7.746, 1.691, 8.161], [0.067, 9.926, 12.481], [6.371, 1.012, 7.704], [3.208, 1.841, 9.212], [0.568, 9.525, 5.921], [5.698, 4.3, 13.376], [5.109, 4.427, 9.398], [1.336, 5.706, 11.515], [9.56, 9.828, 8.335], [6.18, 10.266, 10.51], [1.297, 8.131, 5.424], [8.599, 6.296, 10.085], [3.84, 0.482, 9.818], [8.597, 4.931, 5.724], [8.664, 8.205, 11.921], [7.448, 2.015, 9.753], [2.335, 2.789, 11.9], [0.085, 3.268, 6.336], [7.499, 5.83, 12.274], [5.259, 4.726, 10.974], [8.351, 9.051, 7.58], [9.152, 0.88, 8.165], [5.559, 10.349, 6.957], [3.843, 2.704, 12.43], [10.342, 6.174, 11.965], [2.138, 6.81, 7.599], [2.264, 2.567, 10.292], [9.738, 9.476, 9.905], [5.289, 9.248, 15.493], [1.616, 4.234, 12.178], [9.245, 4.48, 8.307], [2.243, 1.184, 7.99], [7.773, 6.522, 7.675], [8.796, 6.615, 11.65], [3.796, 7.719, 12.029], [9.147, 3.828, 6.799], [1.614, 5.299, 5.541], [5.269, 2.739, 13.192], [8.038, 7.598, 5.338], [1.598, 0.23, 5.588], [6.657, 4.666, 8.934], [1.607, 3.85, 6.345], [4.051, 5.562, 8.857], [10.165, 6.702, 6.704], [6.602, 9.758, 5.817], [7.022, 1.062, 11.03], [1.216, 6.734, 6.264], [1.523, 1.556, 12.517], [5.068, 6.828, 12.505], [4.845, 9.715, 9.766], [2.69, 1.112, 6.42], [5.906, 5.461, 12.274], [2.489, 6.756, 11.946], [9.33, 9.622, 11.484], [4.208, 8.472, 10.619], [0.845, 0.46, 13.468], [8.066, 5.465, 8.855], [6.292, 1.915, 12.202], [8.348, 0.393, 11.669], [8.619, 6.443, 6.302], [5.19, 9.317, 8.189], [2.451, 5.576, 8.612], [8.099, 9.102, 5.968], [5.562, 3.908, 21.845], [4.092, 7.409, 23.232], [2.797, 2.162, 23.607], [6.375, 9.903, 17.678], [5.239, 9.158, 23.658], [9.796, 8.922, 15.878], [8.885, 1.254, 18.568], [8.092, 3.91, 21.655], [9.552, 6.161, 19.44], [6.679, 5.658, 22.136], [1.428, 2.162, 22.132], [1.015, 2.636, 19.898], [6.725, 5.561, 20.036], [5.483, 7.704, 19.087], [1.429, 9.16, 22.13], [3.42, 3.044, 16.27], [10.49, 2.158, 23.659], [7.169, 0.532, 19.153], [2.018, 8.733, 19.821], [2.798, 9.163, 23.605], [2.796, 5.664, 23.606], [4.092, 0.408, 23.235], [5.787, 3.849, 19.05], [9.389, 4.235, 13.812], [2.575, 3.878, 19.41], [1.817, 1.54, 17.055], [4.087, 2.754, 19.012], [4.007, 1.066, 16.694], [7.653, 7.248, 19.509], [2.842, 7.41, 21.648], [5.301, 4.177, 17.004], [5.237, 5.658, 23.657], [5.822, 6.345, 16.084], [8.047, 5.661, 23.611], [7.871, 1.042, 15.764], [5.896, 0.537, 16.012], [0.312, 3.911, 21.846], [7.828, 7.455, 17.517], [0.313, 7.411, 21.844], [10.491, 9.16, 23.658], [9.343, 7.41, 23.238], [0.641, 6.824, 17.79], [6.74, 2.3, 20.088], [5.578, 8.046, 17.033], [0.011, 1.352, 14.551], [7.804, 2.898, 16.601], [4.091, 3.908, 23.236], [8.092, 0.41, 21.653], [7.875, 3.994, 18.342], [8.049, 2.162, 23.612], [8.094, 7.409, 21.653], [9.472, 7.094, 16.331], [3.827, 5.146, 15.535], [6.68, 2.16, 22.137], [8.6, 6.323, 14.761], [7.285, 9.184, 20.05], [2.214, 3.176, 14.789], [2.842, 0.41, 21.649], [5.564, 0.41, 21.845], [9.345, 0.409, 23.236], [0.314, 0.41, 21.841], [1.427, 5.662, 22.132], [2.244, 6.254, 16.296], [5.239, 2.159, 23.662], [6.68, 9.16, 22.135], [0.286, 3.531, 14.996], [5.566, 7.409, 21.844], [9.342, 3.909, 23.239], [8.048, 9.162, 23.61], [3.63, 7.241, 19.564], [2.84, 3.91, 21.651], [10.489, 5.66, 23.66], [3.369, 8.839, 13.119], [1.723, 9.568, 18.776], [2.305, 7.764, 15.003], [5.057, 5.268, 16.168], [2.842, 10.087, 18.112], [7.553, 4.268, 15.266], [6.324, 1.939, 17.664], [8.475, 4.97, 14.537], [9.845, 2.929, 16.667], [0.483, 5.519, 15.642], [9.403, 3.307, 19.63], [2.503, 8.835, 14.193], [4.11, 5.301, 19.595], [5.172, 2.141, 14.71], [3.518, 7.335, 17.538], [2.31, 4.333, 17.46], [10.139, 0.386, 16.654], [1.414, 5.776, 19.833], [2.842, 0.684, 17.315], [0.353, 6.313, 19.04], [0.475, 9.839, 18.349]]}, "structure_after_r2SCAN": {"cell_angstrom": [10.5, 10.5, 29.0], "elements": "O O O O O O O O O Si O O Si Si O Si Si Si O O O O O O O Si O O O O O Si O O O O O O O O O O Si Si Si O Si O O O Si O O O Si Si O O Si Si Si O Si O Si Si O O Si O Si Si O Hf O O O O O O O Hf Hf O O O Hf Hf O Hf O O O Hf Hf O Hf O O O Hf O O O O O O Hf O O O O Hf O O Hf O Hf Hf O O O O Hf O Hf O O O O O Hf O Hf Hf O Hf Hf O Hf O Hf O O O B O B O O O B O O Ce B O O O O Ce O B B O", "tags": "100100010010101110101101110110001101111000110010000000101110111110110000222121121221112121122211111112121211212221111122122112111222221221222122111111111111111111111", "positions_angstrom": [[4.467, 2.954, 8.974], [7.977, 2.748, 6.965], [0.426, 9.484, 7.547], [1.827, 9.979, 14.39], [2.584, 2.646, 5.838], [4.185, 0.449, 6.299], [9.515, 9.741, 5.361], [1.505, 5.632, 9.907], [2.039, 4.202, 7.864], [7.746, 1.691, 8.161], [0.112, 9.892, 12.438], [6.371, 1.012, 7.704], [3.224, 1.842, 9.198], [0.568, 9.525, 5.921], [5.738, 4.283, 13.353], [5.11, 4.427, 9.387], [1.361, 5.692, 11.511], [9.56, 9.828, 8.335], [6.205, 10.258, 10.494], [1.297, 8.131, 5.424], [8.613, 6.304, 10.074], [3.86, 0.49, 9.815], [8.597, 4.931, 5.724], [8.685, 8.189, 11.928], [7.46, 2.015, 9.752], [2.374, 2.777, 11.882], [0.085, 3.268, 6.336], [7.526, 5.802, 12.253], [5.258, 4.717, 10.967], [8.351, 9.051, 7.58], [9.152, 0.88, 8.165], [5.559, 10.349, 6.957], [3.886, 2.676, 12.399], [10.367, 6.163, 11.95], [2.138, 6.81, 7.599], [2.287, 2.58, 10.276], [9.743, 9.449, 9.895], [5.436, 9.145, 15.378], [1.658, 4.223, 12.188], [9.245, 4.48, 8.307], [2.243, 1.184, 7.99], [7.773, 6.522, 7.675], [8.82, 6.602, 11.638], [3.828, 7.704, 12.005], [9.147, 3.828, 6.799], [1.614, 5.299, 5.541], [5.314, 2.727, 13.148], [8.038, 7.598, 5.338], [1.598, 0.23, 5.588], [6.657, 4.666, 8.934], [1.607, 3.85, 6.345], [4.051, 5.562, 8.857], [10.165, 6.702, 6.704], [6.602, 9.758, 5.817], [7.056, 1.045, 11.012], [1.216, 6.734, 6.264], [1.583, 1.518, 12.476], [5.1, 6.819, 12.494], [4.86, 9.718, 9.759], [2.69, 1.112, 6.42], [5.93, 5.45, 12.254], [2.52, 6.742, 11.931], [9.349, 9.598, 11.47], [4.231, 8.47, 10.608], [0.896, 0.42, 13.416], [8.066, 5.465, 8.855], [6.339, 1.901, 12.186], [8.375, 0.372, 11.663], [8.619, 6.443, 6.302], [5.19, 9.317, 8.189], [2.451, 5.576, 8.612], [8.099, 9.102, 5.968], [5.688, 3.763, 21.735], [4.218, 7.264, 23.122], [2.922, 2.017, 23.497], [6.489, 9.814, 17.568], [5.365, 9.013, 23.548], [9.886, 8.866, 15.815], [8.995, 1.157, 18.487], [8.218, 3.765, 21.545], [9.669, 5.97, 19.327], [6.804, 5.513, 22.025], [1.554, 2.017, 22.022], [1.064, 2.549, 19.729], [6.847, 5.416, 19.927], [5.623, 7.574, 18.979], [1.555, 9.015, 22.02], [3.544, 2.942, 16.172], [10.616, 2.013, 23.549], [7.273, 0.407, 19.059], [2.166, 8.616, 19.716], [2.923, 9.018, 23.494], [2.922, 5.52, 23.496], [4.218, 0.263, 23.125], [5.881, 3.72, 18.948], [9.487, 4.17, 13.72], [2.687, 3.769, 19.296], [1.94, 1.431, 16.979], [4.18, 2.621, 18.906], [4.118, 0.947, 16.573], [7.759, 7.111, 19.406], [2.968, 7.265, 21.537], [5.412, 4.106, 16.924], [5.363, 5.513, 23.547], [5.923, 6.259, 15.958], [8.172, 5.516, 23.501], [7.975, 0.963, 15.667], [6.004, 0.434, 15.902], [0.438, 3.766, 21.735], [7.955, 7.342, 17.419], [0.439, 7.266, 21.734], [10.616, 9.015, 23.548], [9.469, 7.265, 23.127], [0.748, 6.726, 17.71], [6.862, 2.177, 19.982], [5.705, 7.944, 16.922], [0.061, 1.317, 14.49], [7.898, 2.811, 16.483], [4.217, 3.763, 23.125], [8.218, 0.265, 21.543], [7.987, 3.882, 18.246], [8.174, 2.017, 23.502], [8.22, 7.264, 21.543], [9.597, 7.024, 16.227], [3.928, 5.051, 15.444], [6.805, 2.015, 22.027], [8.711, 6.267, 14.667], [7.412, 9.052, 19.933], [2.296, 3.092, 14.736], [2.968, 0.266, 21.539], [5.69, 0.265, 21.735], [9.471, 0.264, 23.126], [0.439, 0.265, 21.731], [1.553, 5.517, 22.021], [2.363, 6.168, 16.215], [5.365, 2.014, 23.552], [6.806, 9.015, 22.025], [0.372, 3.471, 14.918], [5.692, 7.264, 21.734], [9.468, 3.764, 23.129], [8.174, 9.018, 23.5], [3.778, 7.112, 19.475], [2.965, 3.765, 21.541], [10.615, 5.515, 23.55], [3.408, 8.823, 13.098], [1.871, 9.448, 18.672], [2.357, 7.725, 14.976], [5.163, 5.181, 16.07], [2.981, 9.956, 17.989], [7.664, 4.216, 15.186], [6.436, 1.856, 17.571], [8.579, 4.914, 14.443], [9.934, 2.862, 16.6], [0.588, 5.437, 15.564], [9.49, 3.198, 19.511], [2.541, 8.8, 14.165], [4.232, 5.167, 19.498], [5.245, 2.118, 14.667], [3.644, 7.208, 17.456], [2.43, 4.245, 17.371], [10.275, 0.32, 16.584], [1.53, 5.645, 19.728], [2.964, 0.565, 17.208], [0.469, 6.169, 18.939], [0.622, 9.755, 18.264]]}, "run_times": ["melt and quench of 2 cells with the learned potential PET-MAD, 64 runs (165 atoms): 2,127 to 4,550 s each on 4 vCPUs (AMD EPYC, Intel Xeon).", "r²SCAN relaxation, 126 runs (165 atoms): 375 to 9,217 s each on 16 vCPUs (AMD EPYC, Intel Xeon).", "HSE06 single point, 3 runs (165 atoms): 893 to 955 s each on 16 vCPUs (Intel Xeon).", "r²SCAN relaxation, with no result as it passed its time limit: 21,604 s on 16 vCPUs (Intel Xeon)."]}